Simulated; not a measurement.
{"formula": "TlPtSe", "space_group": "C2/m", "property": "band gap", "method": {"name": "HSE06, without phonons or spin–orbit coupling, but for the values that name the coupling", "program": "dft", "known_error": "In our tests HSE06 closed several narrow gaps, of up to 0.3 eV, and an optical one of 0.75 eV. A zero can also be false where the real crystal has a lower symmetry."}, "notes": ["The calculation keeps the crystal's symmetry, so it could miss a gap that needs orbitals or charges to order, or atoms to pair."], "caution": "The crystal's structure or ground state is in some doubt; see the notes after the results.", "structure": {"cell": {"a": 12.433, "b": 3.727, "c": 6.408, "beta": 95.33}, "sites": [["Tl", "4i", 0.1537, 0, 0.3652], ["Pt", "2a", 0, 0, 0], ["Pt", "2d", 0, 0.5, 0.5], ["Se", "4i", 0.4003, 0, 0.153]], "relaxed_in": "r²SCAN+rVV10", "starting_structure": "a calculated one from the Alexandria database"}, "values": {"band_gap_eV": 0.0, "band_gap_with_spin_orbit_eV": 0.0}, "ground_state": {"method": "r²SCAN+rVV10", "program": "dft", "energy_above_hull_meV_per_atom": 27, "band_gap_eV": 0.0, "band_gap_with_spin_orbit_eV": 0.0, "magnetic_order": "none"}, "notes_on_the_results": {"notes": ["When HSE06 is made self-consistent with spin–orbit coupling, any gap is still under 0.05 eV.", "The remaining notes are on the crystal's structure and ground state.", "The crystal's strongest bonds, judged by their lengths, formed layers before its relaxation, and now form a three-dimensional network."]}, "run_times": {"this_property": ["HSE06 single point with band energies (6 atoms, 120 k-points, bands at 5 k-points): 28 s on 16 vCPUs (Intel Xeon).", "HSE06 single point (6 atoms, 120 k-points): 14 s on 16 vCPUs (AMD EPYC).", "HSE06+SOC single point with band energies (6 atoms, 120 k-points, bands at 2 k-points): 2.9 min on 16 vCPUs (Intel Xeon).", "Together these used 58 vCPU-minutes."]}}